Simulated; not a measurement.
{"formula": "Rh6Ge2Si", "space_group": "P-62m", "property": "Bader charges", "method": {"name": "r²SCAN, with Bader's analysis of the density", "program": "our DFT code", "known_error": "In our tests on over 100 crystals, our DFT code's and VASP's mean charges of an element differed by 0.01 e in the median, and by about 0.3 e at most, in perchlorates, where our DFT code's match a calculation with all the electrons."}, "notes": ["Sites are numbered by element in the order of the structure's list, and are given only where an element's atoms differ by 0.05 e or more.", "A Bader charge is not an oxidation state: in a salt it's usually smaller, and in an alloy it also counts how the atoms share the space.", "Our own script averages the atoms' charges, and gives any maximum of the density on a bond between two like atoms of a non-metal or metalloid to those atoms.", "Electrons between the atoms, as in an electride, count as an atom's unless the density has a maximum there."], "values": {"mean_charges_e": {"Rh": -0.31, "Ge": 0.44, "Si": 0.97}, "charges_of_unlike_sites_e": {"Rh1": -0.45, "Rh2": -0.17}, "mean_basin_volumes_Å3": {"Rh": 15.5, "Ge": 12.2, "Si": 9.0}}, "structure": {"cell": {"a": 6.255, "c": 3.725}, "sites": [["Rh", "3f", 0.2525, 0, 0], ["Rh", "3g", 0.6043, 0, 0.5], ["Ge", "2c", "1/3", "2/3", 0], ["Si", "1b", 0, 0, 0.5]], "relaxed_in": "r²SCAN", "starting_structure": "a calculated one from the Open Quantum Materials Database"}, "ground_state": {"method": "r²SCAN", "program": "our DFT code", "energy_above_hull_meV_per_atom": 71, "magnetic_order": "none"}, "run_times": {"this_property": ["Our DFT code, r²SCAN single point with Bader charges (9 atoms, 832 k-points): 49 s on 4 vCPUs (AMD EPYC)."]}}